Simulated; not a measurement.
{"formula": "PtCr2Te6", "space_group": "P-31m", "property": "magnetic ground state among collinear orders", "method": {"name": "r²SCAN+rVV10", "program": "dft", "known_error": "On metals of V to Ni other than oxides and halides in our tests, it told rightly whether a magnet has a net moment or is an antiferromagnet in 82 of 96, made strong magnets' net moments 14% too large on average, and gave moments to 13 of 22 that have no magnetic order. Its competing phases and elements may have used any of our builds. Put on one zero, their energies agreed within 0.13 meV per atom in nine of ten, but about one magnetic run in fifty ended in another state."}, "notes": ["The moments are spins alone, and a site's is that within a sphere whose radius is about 0.4 of its atom's shortest bond.", "The values with spin–orbit coupling rest on a further run, with no atom moved and the spins started along c. All the others leave it out.", "Plain r²SCAN's moments in the antiferromagnetic metals that we tested were about right where the measured ones are large, but 1 to 2 μB too high where those are about 2 μB or less. Plain r²SCAN also gives moments, small or large, to many metals that have no magnetic order."], "caution": "Some of these results are doubtful; see the notes after them.", "structure": {"cell": {"a": 6.813, "c": 5.835}, "sites": [["Pt", "1a", 0, 0, 0], ["Cr", "2c", "1/3", "2/3", 0], ["Te", "6k", 0.3324, 0, 0.2516]], "relaxed_in": "r²SCAN+rVV10", "starting_structure": "a calculated one from the Alexandria database"}, "values": {"magnetic_order": "antiferromagnetic", "kind_of_order_is_decided_in_this_method": true, "net_moment_μB_per_formula_unit": 0.0, "site_moments_μB": {"Pt": [0.04, -0.04], "Cr": [3.07, -3.07], "Te": [0.12, -0.12]}, "with_spin_orbit": {"sizes_of_spin_moments_μB": {"Cr": 3.08}}, "without_it_on_the_same_k_points": {"sizes_of_spin_moments_μB": {"Cr": 3.07}}, "list_of_orders": [{"order": "the ground state's order (spins opposed in none of the Cr–Cr pairs at 3.92 Å and all at 5.89 Å)", "energy_meV_per_magnetic_atom": -1.0}, {"order": "parallel spins", "energy_meV_per_magnetic_atom": 0}, {"order": "spins opposed in 1/3 of the Cr–Cr pairs at 3.92 Å and none at 5.89 Å", "energy_meV_per_magnetic_atom": 7.6}, {"order": "spins opposed in 1/3 of the Cr–Cr pairs at 3.92 Å and all at 5.89 Å", "energy_meV_per_magnetic_atom": 24}, {"order": "spins opposed in all of the Cr–Cr pairs at 3.92 Å and all at 5.89 Å", "energy_meV_per_magnetic_atom": 65}]}, "ground_state": {"method": "r²SCAN+rVV10", "program": "dft", "energy_above_hull_meV_per_atom": 26}, "notes_on_the_results": {"notes": ["By their coarse meshes of k-points, the list's energies can be several meV off.", "Spins are parallel out to 3.93 Å, and opposed in all of the Cr–Cr pairs at 5.84 Å and in none at 6.81 Å. The spins form alternating (001) layers, 5.8 Å apart.", "This is the lowest state found from nine collinear starts. The list's distances and energies, per Cr, are from rougher runs with fewer k-points, on the structure relaxed from parallel spins. With the two compared states relaxed and with the full k-points, this state lies 4.9 meV per Cr below parallel spins. The list leaves out further states, from +52 up."]}}